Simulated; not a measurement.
{"formula": "Ti2RuIr", "space_group": "P4/mmm", "property": "relaxed structure and formation energy", "method": {"name": "r²SCAN", "program": "dft", "known_error": "On alloys and other crystals with few anions or none in our tests, it missed measured formation enthalpies by 0.05 eV per atom and volumes by 1.5% on average. Its competing phases and elements may have used any of our builds. Put on one zero, their energies agreed within 0.13 meV per atom in nine of ten, but about one magnetic run in fifty ended in another state."}, "notes": ["A learned potential took the relaxation's first steps, and DFT finished it. No distortion of lower symmetry was looked for, except any that an order of spins or orbitals brings, so the crystal may be unstable against one.", "The values with spin–orbit coupling rest on a further run, with no atom moved. All the others leave it out.", "The hull is built from a list of measured and predicted phases of these elements, in the same method. Most of those were relaxed by a learned potential and then loosely by DFT, which in a few left the potential's cell as it was.", "In our tests the cohesive energies of 22 transition metals missed by 0.4 eV per atom on average, and a compound carries its elements' errors in proportion.", "The states at the Fermi level are averaged over about 0.1 eV.", "The formation energy is relative to ω-Ti (lower in r²SCAN than its usual form), hcp Ru and fcc Ir."], "structure": {"cell": {"a": 3.107, "c": 6.065}, "sites": [["Ti", "2g", 0, 0, 0.2471], ["Ru", "1c", 0.5, 0.5, 0], ["Ir", "1d", 0.5, 0.5, 0.5]], "relaxed_in": "r²SCAN", "before_relaxation": {"source": "a calculated one from the Alexandria database", "space_group": "P4/mmm", "cell": {"a": 3.133, "c": 6.063}, "sites": [["Ti", "2g", 0, 0, 0.2486], ["Ru", "1c", 0.5, 0.5, 0], ["Ir", "1d", 0.5, 0.5, 0.5]]}}, "values": {"formation_energy_eV_per_atom": -0.86, "energy_above_hull_meV_per_atom": 42, "cohesive_energy_eV_per_atom": 6.56, "band_gap_eV": 0.0, "states_at_fermi_level_per_eV_per_atom": 0.72, "unenhanced_sommerfeld_coefficient_mJ_per_K2_per_mol_of_atoms": 1.69, "density_g_per_cm3": 11.03, "volume_Å3_per_atom": 14.64, "magnetic_order": "none", "formation_energy_with_spin_orbit_eV_per_atom": -0.857, "band_gap_with_spin_orbit_eV": 0.0, "states_at_fermi_level_with_spin_orbit_per_eV_per_atom": 0.69, "dimensions_of_bonding": 3, "is_polar": false, "nearest_neighbours_Å": {"Ti–Ru": 2.66, "Ti–Ir": 2.68}, "neighbours": {"Ti": "4 Ru at 2.66 Å, 4 Ir at 2.68 Å and 6 Ti (1 at 3.00, 1 at 3.07 and 4 at 3.11 Å)", "Ru": "8 Ti at 2.66 Å, 2 Ir at 3.03 Å and 4 Ru at 3.11 Å", "Ir": "8 Ti at 2.68 Å, 2 Ru at 3.03 Å and 4 Ir at 3.11 Å"}, "lowest_mixture_of_other_formulas": [{"formula": "Ti6Ru5Ir", "space_group": "Immm", "share_of_atoms": 0.6, "formation_energy_eV_per_atom": -0.865, "structure_is_from": "Alexandria"}, {"formula": "TiIr", "space_group": "Cmmm", "share_of_atoms": 0.4, "formation_energy_eV_per_atom": -0.957, "structure_is_from": "OQMD"}], "energy_above_that_mixture_meV_per_atom": 42}, "notes_on_the_results": {"notes": ["Another structure of this formula, one from the Materials Project in space group Fm-3m, lies 7 meV per atom below the crystal. That structure has a formation energy of −0.867 eV per atom and 14.6 Å³ per atom, and is listed with 4 atoms in its primitive cell. On its own mesh of k-points, that structure's gap is zero in r²SCAN.", "No lower state came from starting with parallel or opposed spins."]}, "run_times": {"relaxation_and_ground_state": ["The learned potential PET-MAD, first guess at the structure, which DFT may not use (4 atoms): 10 s on 4 vCPUs (Intel Xeon).", "r²SCAN single point, 9 runs: from 4 s (4 atoms, 512 k-points, light settings) to 32 s (8 atoms, 256 k-points, spin-polarised, light settings) on 4 vCPUs, summing to 2.4 min.", "r²SCAN relaxation (4 atoms, 576 k-points, 6 steps): 14 s on 4 vCPUs (AMD EPYC).", "r²SCAN relaxation (4 atoms, 3,584 k-points, 6 steps): 15 s on 16 vCPUs (Intel Xeon).", "r²SCAN single point with band energies (4 atoms, 810 k-points, bands at 325 k-points): 16 s on 4 vCPUs (Intel Xeon).", "r²SCAN single point with density of states (4 atoms, 2,744 k-points): 26 s on 4 vCPUs (Intel Xeon).", "r²SCAN+SOC single point with density of states (4 atoms, 2,744 k-points): 43 s on 16 vCPUs (Intel Xeon).", "Together these used 30 vCPU-minutes."]}}